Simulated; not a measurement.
{"formula": "ZrTiN", "space_group": "Pmmn", "property": "shifts of the vibrations at Γ with pressure", "method": {"name": "harmonic modes at Γ, from force constants by perturbation theory in r²SCAN, in cells with 2% less and more volume, with the shape and atoms relaxed", "program": "The DFT code, with our own scripts for the modes and their slopes", "known_error": "In our only test on a metal, Sb, the slope was nearly twice the measured one, while in 14 insulators without moments, half of 62 measured slopes, all under 10 cm⁻¹ per GPa, were met within 0.4."}, "notes": ["A Grüneisen parameter is −d ln ν/d ln V, and a slope is that times the frequency over the bulk modulus, both at zero pressure and 0 K.", "In our tests, two codes' Grüneisen parameters differed by up to 0.15 for lines above 170 cm⁻¹, and mostly by up to 0.4 for those from 90 to 150, and none under 90 was compared. For a line near 90 cm⁻¹ that pressure softens fast, they were −5.9 and −4.4.", "In our tests on 20 non-magnetic metals in r²SCAN, 1.5 times the k-points along each axis changed the highest line's Grüneisen parameter by 3% or less in 18, and by 10 and 14% in the other two.", "The k-points can move a metal's low modes far: in our tests a denser mesh raised one by half in one metal, and made a large imaginary one real in another."], "caution": "Some of these results are doubtful; see the notes after them.", "values": {"highest_mode_slope_cm-1_per_GPa": 4.9, "highest_mode_gruneisen_parameter": 1.23, "least_gruneisen_parameter_of_modes_from_50_cm-1": 0.48, "modes": [{"frequency_cm-1": 138, "symmetry": "B3g", "allowed_in": "Raman", "gruneisen_parameter": 1.9, "slope_cm-1_per_GPa": 1.7, "kinetic_energy_and_motion": "Zr 100%"}, {"frequency_cm-1": 160, "symmetry": "B2g", "allowed_in": "Raman", "gruneisen_parameter": 1.8, "slope_cm-1_per_GPa": 1.8, "kinetic_energy_and_motion": "Zr 93%"}, {"frequency_cm-1": 166, "symmetry": "B2u", "allowed_in": "infrared", "gruneisen_parameter": 0.5, "slope_cm-1_per_GPa": 0.5, "kinetic_energy_and_motion": "Ti 47%, Zr 40%"}, {"frequency_cm-1": 194, "symmetry": "B3u", "allowed_in": "infrared", "gruneisen_parameter": 1.4, "slope_cm-1_per_GPa": 1.7, "kinetic_energy_and_motion": "Ti 62%, Zr 37%"}, {"frequency_cm-1": 199, "symmetry": "Ag", "allowed_in": "Raman", "gruneisen_parameter": 1.65, "slope_cm-1_per_GPa": 2.1, "kinetic_energy_and_motion": "Zr 99%"}, {"frequency_cm-1": 259, "symmetry": "B1u", "allowed_in": "infrared", "gruneisen_parameter": 0.97, "slope_cm-1_per_GPa": 1.6, "kinetic_energy_and_motion": "Ti 65%, Zr 35%"}, {"frequency_cm-1": 268, "symmetry": "Ag", "allowed_in": "Raman", "gruneisen_parameter": 1.25, "slope_cm-1_per_GPa": 2.1, "kinetic_energy_and_motion": "Ti 96%"}, {"frequency_cm-1": 273, "symmetry": "B2g", "allowed_in": "Raman", "gruneisen_parameter": 0.48, "slope_cm-1_per_GPa": 0.8, "kinetic_energy_and_motion": "Ti 94%"}, {"frequency_cm-1": 307, "symmetry": "B3g", "allowed_in": "Raman", "gruneisen_parameter": 0.53, "slope_cm-1_per_GPa": 1.0, "kinetic_energy_and_motion": "Ti 82%, N 18%"}, {"frequency_cm-1": 467, "symmetry": "B1u", "allowed_in": "infrared", "gruneisen_parameter": 1.23, "slope_cm-1_per_GPa": 3.7, "kinetic_energy_and_motion": "N 91%; stretches Ti–N"}, {"frequency_cm-1": 477, "symmetry": "Ag", "allowed_in": "Raman", "gruneisen_parameter": 1.13, "slope_cm-1_per_GPa": 3.5, "kinetic_energy_and_motion": "N 97%; stretches Ti–N"}, {"frequency_cm-1": 505, "symmetry": "B3u", "allowed_in": "infrared", "gruneisen_parameter": 1.25, "slope_cm-1_per_GPa": 4.0, "kinetic_energy_and_motion": "N 90%; stretches Ti–N"}, {"frequency_cm-1": 546, "symmetry": "B2g", "allowed_in": "Raman", "gruneisen_parameter": 1.08, "slope_cm-1_per_GPa": 3.8, "kinetic_energy_and_motion": "N 98%; stretches Ti–N"}, {"frequency_cm-1": 584, "symmetry": "B3g", "allowed_in": "Raman", "gruneisen_parameter": 1.34, "slope_cm-1_per_GPa": 5.0, "kinetic_energy_and_motion": "N 81%, Ti 18%; stretches Ti–N"}, {"frequency_cm-1": 627, "symmetry": "B2u", "allowed_in": "infrared", "gruneisen_parameter": 1.23, "slope_cm-1_per_GPa": 4.9, "kinetic_energy_and_motion": "N 78%, Ti 22%; stretches Ti–N"}], "bulk_modulus_GPa": 157, "percent_change_of_axes_for_1_percent_of_volume": {"a": 0.3, "b": 0.17, "c": 0.53}}, "structure": {"origin_choice": 2, "cell": {"a": 3.187, "b": 4.108, "c": 6.624}, "sites": [["Zr", "2a", 0.25, 0.25, 0.1428], ["Ti", "2a", 0.25, 0.25, 0.5945], ["N", "2b", 0.25, 0.75, 0.6163]], "relaxed_in": "r²SCAN", "starting_structure": "a calculated one from the Alexandria database"}, "ground_state": {"method": "r²SCAN", "program": "dft", "energy_above_hull_meV_per_atom": 73, "magnetic_order": "none"}, "notes_on_the_results": {"notes": ["If it's really a metal, free electrons largely hide the infrared lines.", "A separate calculation of its harmonic spectrum, by frozen waves, found no imaginary mode at its own wavevectors."]}, "run_times": {"this_property": ["r²SCAN relaxation in a fixed cell, 6 runs (6 atoms, 990 k-points): from 10 s to 20 s (both of those: 4 steps) on 16 vCPUs (Intel Xeon), summing to 86 s.", "r²SCAN DFPT Γ-point phonons with their ground state, 3 runs (6 atoms, 990 k-points): 4.2 to 5.2 min each on 16 vCPUs (Intel Xeon), summing to 14 min.", "Together these used 4.2 vCPU-hours."]}}